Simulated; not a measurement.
{"formula": "TmSb", "space_group": "Fm-3m", "property": "Mössbauer parameters", "of": {"nucleus": "121Sb"}, "method": {"name": "r²SCAN+rVV10", "program": "our DFT code", "known_error": "In our tests its isomer shifts missed 16 measured ones by 0.5 mm/s on average, and its quadrupole couplings missed 83 measured ones of various elements, three of them Sb's, by 10% in the median."}, "notes": ["The parameters are for atoms at rest. Velocities are for the γ ray of 37.13 keV.", "The isomer shift is against InSb, from the density at the nucleus by a straight line that is fitted to the measured shifts of 16 sites. In our tests that line put InSb itself at +0.47 mm/s, and not at zero. How well it ranks similar crystals hasn't been tested. Any hyperfine field from the 4f moments of Tm is left out.", "The values leave out spin–orbit coupling.", "The remaining notes are on the crystal's structure and ground state.", "Tm is calculated as trivalent, with its 4f electrons held in the core, so their moment and levels are left out. Its PAW file is pslibrary's, regenerated with an added f projector that was set by agreement with VASP.", "The ground state's values with spin–orbit coupling are our DFT code's without it, plus the changes that VASP finds in r²SCAN, since our DFT code can't add it with our PAW files that hold 4f electrons in the core."], "structure": {"cell": {"a": 6.083}, "sites": [["Tm", "4a", 0, 0, 0], ["Sb", "4b", 0.5, 0.5, 0.5]], "relaxed_in": "r²SCAN+rVV10", "starting_structure": "a measured one from the Crystallography Open Database"}, "values": {"sites": {"Sb": {"isomer_shift_mm_per_s": 1.58, "quadrupole_coupling_mm_per_s": 0}}}, "ground_state": {"method": "r²SCAN+rVV10", "program": "our DFT code", "energy_above_hull_meV_per_atom": 0, "magnetic_order_without_4f_moments": "none"}, "notes_on_the_results": {"notes": ["By Löwdin's projections, Sb's valence shell holds 1.51 s and 3.97 p electrons. These counts move charge from anions to cations, so they compare only between sites with like neighbours, and to about 0.03 electron. In a few test crystals an s electron was worth about −19 mm/s of shift, and a p electron +1."]}, "run_times": {"this_property": ["Our DFT code, r²SCAN+rVV10 single point with electric field gradients, 2 runs (2 atoms): 5 s (19×19×19 k-mesh) and 8 s (26×26×26 k-mesh) on 4 vCPUs (AMD EPYC).", "Our DFT code, r²SCAN+rVV10 single point (2 atoms, 16×16×16 k-mesh): 7 s on 4 vCPUs (AMD EPYC).", "Together these used 80 vCPU-seconds."]}}